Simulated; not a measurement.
{"formula": "Ti8ON3", "space_group": "C2/m", "property": "electric field gradients and quadrupole couplings", "method": {"name": "r²SCAN", "program": "dft", "known_error": "In our tests on 74 crystals, 83 quadrupole couplings of various elements lay typically 10% from the measured ones, and within 25% four times in five, though small ones can be far off."}, "notes": ["The gradients are for atoms at rest. Vzz is the tensor's principal value of largest size. A coupling is the size of eQVzz/h, for the isotope's tabulated quadrupole moment Q (Stone, IAEA, INDC(NDS)-0833, 2021). A site's number counts its element's sites in the structure's order."], "caution": "Some of these results are doubtful; see the notes after them.", "structure": {"cell": {"a": 9.54, "b": 5.97, "c": 7.042, "beta": 132.74}, "sites": [["Ti", "4i", 0.2097, 0, 0.6662], ["Ti", "4i", 0.2956, 0, 0.3384], ["Ti", "8j", 0.042, 0.2536, 0.8311], ["O", "2a", 0, 0, 0], ["N", "2b", 0, 0.5, 0], ["N", "4f", 0.25, 0.25, 0.5]], "relaxed_in": "r²SCAN", "starting_structure": "a calculated one from the Alexandria database"}, "values": {"sites": {"Ti1": {"Vzz_1e21_V_per_m2": -1.14, "asymmetry": 0.19, "isotope": "49Ti", "quadrupole_coupling_size_MHz": 6.83, "highest_NQR_line_MHz": 1.46}, "Ti2": {"Vzz_1e21_V_per_m2": 2.91, "asymmetry": 0.56, "isotope": "49Ti", "quadrupole_coupling_size_MHz": 17.4, "highest_NQR_line_MHz": 3.61}, "Ti3": {"Vzz_1e21_V_per_m2": 2.91, "asymmetry": 0.35, "isotope": "49Ti", "quadrupole_coupling_size_MHz": 17.4, "highest_NQR_line_MHz": 3.67}, "O": {"Vzz_1e21_V_per_m2": -0.74, "asymmetry": 0.07, "isotope": "17O", "quadrupole_coupling_size_MHz": 0.461, "highest_NQR_line_MHz": 0.138}, "N1": {"Vzz_1e21_V_per_m2": 0.22, "asymmetry": 0.61, "Vzz_axis": "along b", "isotope": "14N", "quadrupole_coupling_size_MHz": 0.107, "highest_NQR_line_MHz": 0.097}, "N2": {"Vzz_1e21_V_per_m2": 0.22, "asymmetry": 0.5, "Vzz_axis": "at 87° to its shortest bond (to Ti)", "isotope": "14N", "quadrupole_coupling_size_MHz": 0.108, "highest_NQR_line_MHz": 0.094}}}, "ground_state": {"method": "r²SCAN", "program": "dft", "energy_above_hull_meV_per_atom": 20, "magnetic_order": "none"}, "notes_on_the_results": {"notes": ["At N2, a coarser mesh of k-points changes the gradient by 6%.", "By Löwdin's projections, N1's p orbital along the axis of Vzz holds 1.43 electrons, and the two across it 1.43 each on average; N2's p orbital along the axis of Vzz holds 1.43 electrons, and the two across it 1.43 each on average. These counts move charge from anions to cations, so they compare only between sites with like neighbours, and to about 0.03 electron. In our tests an imbalance of under 0.2 electron followed the gradient poorly.", "At Ti1, Ti2, Ti3 and O, a coarser mesh of k-points may change the gradient by up to a quarter, or by 0.04 × 10²¹ V/m² where it is small."]}, "run_times": {"this_property": ["r²SCAN single point with electric field gradients, 2 runs (12 atoms): 13 s (648 k-points) and 18 s (1,215 k-points) on 16 vCPUs (AMD EPYC).", "r²SCAN single point (12 atoms, 648 k-points): 15 s on 16 vCPUs (AMD EPYC).", "Together these used 12 vCPU-minutes."]}}